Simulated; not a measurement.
{"material": "amorphous SiO₂/largely crystalline HfO₂ with an oxide layer of 75% Ge and 25% Be", "family": "dipole layers between amorphous silica and largely crystalline hafnia", "design": {"dopant": "Ge", "codopant": "Be", "share": 25}, "added_cations_1e14_per_cm2": {"Be": 1.81, "Ge": 5.44}, "method": "Learned potentials made this structure. NEP89 quenched the two films, and PET-MAD relaxed them, and then, with every mass set to 25 u, melted the middle of the stack at 5000 K, held it at 3200 K for 4.5 ps, cooled it to 1400 K in 9 ps and then to 100 K, and relaxed it. r²SCAN at 500 eV (PAW, Γ point, dipole correction) then relaxed it for up to 12 steps, towards 0.12 eV/Å. Atoms tagged 0 stayed where the potentials put them, and those tagged 2 moved as one body. The undoped stacks' and crystalline oxides' values were calculated beforehand in the DFT code, with the same PAW files. A threshold shift is the vacuum step of a blank, which is the same stack with a layer of HfO₂, less this stack's.", "check_against_measurements": "This method missed its check: for six elements, differences between mean shifts were 0.32 V off, where 0.25 was allowed and predicting no change gives 0.44. That supports a large change's direction, and not its size. The other quantities are unchecked. No measured shift was compared for Be. No measured shift was compared for Ge.", "limits": "There is no silicon channel, gate metal or fixed charge, and the layer was put at the interface by hand. The potentials have no explicit long-range electrostatics. PET-MAD's energies favour large dipoles more than r²SCAN's do, so it probably exaggerates differences between layers. The slab's free faces can set its gap. The melt's height is fixed by an assumed volume for each oxide, which the added thickness mostly repeats.", "note": "This is one small glass. Its step scatters from glass to glass by 0.6 to 1.2 V, depending on the layer, so only the mean of many is a prediction. A state's shares are as the DFT code divides it among the atoms, and another division would give other shares.", "zero_of_the_shifts": "The blank only adds HfO₂ to HfO₂, which should shift nothing, yet its vacuum step lies 0.26 ± 0.05 V from that of the stack with no layer, for an unknown cause. So the zero of these shifts is unsure by about that much, and those from the blank were mostly more negative than the measured ones. This layer's mean shift is negative from the blank and positive from the stack with no layer, so the calculation doesn't show which way it moves a threshold.", "threshold_shift_of_all_cells_V": {"mean": -0.013, "standard_error": 0.083, "cells": 125, "mean_from_the_stack_with_no_layer": 0.26}, "r2SCAN": {"vacuum_step_hafnia_less_silica_eV": -1.727, "slab_gap_eV": 3.639, "highest_filled_state_shares": {"Si": 0.0, "O": 0.94, "Hf": 0.05, "Ge": 0.01, "Be": 0.01}, "lowest_empty_state_shares": {"Si": 0.0, "O": 0.5, "Hf": 0.27, "Ge": 0.23, "Be": 0.0}, "threshold_shift_V": -0.068, "largest_force_left_eV_per_angstrom": 0.075, "dopants": {"Be": {"effective_coordination_number": 3.23, "oxygen_bond_angstrom": 1.573, "share_of_its_oxygens_on_Si": 0.33, "share_of_its_oxygens_on_Hf": 0.5}, "Ge": {"effective_coordination_number": 4.11, "oxygen_bond_angstrom": 1.763, "share_of_its_oxygens_on_Si": 0.22, "share_of_its_oxygens_on_Hf": 0.7}}, "Si_O_Si_bridges": 44, "oxygens_on_one_Si": 8, "O_O_bonds": 0}, "structure_from_the_learned_potentials": {"cell_angstrom": [10.5, 10.5, 29.0], "elements": "Si O O Si O O Si O O O O O O O O O O O Si Si O Si O O O O Si Si O O Si O O Si Si O Si O Si Si O O O O Si Si O O O O O O O Si Si O O O Si Si Si O O Si O O O Si O O O Si O O O O Hf O O O O Hf O O O O Hf O O O O O O Hf O Hf O O Hf O O O O Hf Hf Hf Hf Hf O Hf Hf Hf Hf O Hf Hf Hf O Hf O O O O Hf O Hf O O O O O O O O O O Hf O O Hf O Hf O O O O Ge O O O O O Ge Ge O O Ge O O Ge Ge O O Be O Be", "tags": "0010011010001101100100001001101110110010011110000110110111001001011101011112112111121122221212222122122211212111212211221112211122121222112221121111111111111111111111", "positions_angstrom": [[9.808, 4.388, 6.247], [6.827, 3.411, 8.04], [9.996, 6.644, 12.336], [0.954, 9.727, 6.694], [6.502, 7.398, 5.698], [4.824, 7.149, 10.278], [2.897, 4.414, 9.33], [2.878, 5.903, 8.602], [8.501, 7.369, 10.06], [0.759, 0.532, 5.708], [5.803, 4.938, 6.25], [9.678, 7.114, 7.702], [5.112, 8.553, 12.819], [3.573, 0.474, 11.93], [9.866, 4.404, 7.861], [2.914, 8.36, 9.16], [9.7, 1.048, 12.449], [4.779, 7.23, 7.535], [6.358, 0.833, 6.682], [8.844, 0.088, 11.395], [8.28, 4.0, 5.852], [10.03, 7.358, 6.139], [0.396, 3.266, 5.754], [7.738, 0.859, 7.581], [6.484, 4.414, 10.282], [0.888, 8.255, 6.013], [6.811, 3.658, 6.444], [9.698, 7.699, 11.126], [1.495, 10.072, 10.65], [4.859, 0.7, 7.398], [10.471, 4.187, 9.328], [2.784, 7.949, 11.7], [7.592, 2.701, 11.94], [3.263, 0.778, 7.832], [5.789, 3.324, 9.304], [3.118, 4.489, 10.908], [3.914, 7.117, 8.878], [10.159, 9.804, 7.716], [6.433, 1.606, 11.696], [6.037, 6.415, 6.893], [4.265, 3.652, 8.859], [10.369, 3.744, 12.459], [5.799, 1.946, 10.217], [1.496, 3.642, 8.995], [4.339, 7.468, 11.831], [0.844, 1.93, 6.559], [7.196, 6.24, 8.052], [6.655, 10.052, 5.701], [10.175, 5.834, 5.572], [1.485, 2.027, 11.38], [0.417, 5.287, 10.451], [2.39, 1.992, 7.122], [0.532, 7.829, 10.237], [2.483, 0.837, 10.86], [7.415, 8.677, 6.095], [9.297, 9.1, 11.808], [9.108, 3.628, 10.076], [3.162, 1.078, 9.411], [9.21, 0.554, 8.228], [8.287, 7.394, 8.47], [0.412, 2.214, 12.581], [6.299, 2.237, 5.837], [8.869, 8.301, 5.451], [1.945, 8.547, 10.437], [10.222, 1.77, 7.758], [7.964, 5.193, 12.141], [7.244, 0.198, 11.658], [7.857, 4.016, 11.048], [7.6, 8.695, 7.738], [9.111, 0.456, 9.839], [2.43, 9.941, 7.362], [0.366, 5.269, 12.086], [7.827, 0.774, 17.879], [8.361, 6.065, 17.049], [1.969, 2.175, 16.928], [6.298, 9.094, 23.538], [3.541, 1.271, 16.225], [8.67, 9.572, 14.736], [2.8, 9.097, 23.54], [10.224, 7.28, 15.694], [9.449, 0.327, 19.891], [7.07, 2.433, 16.042], [2.685, 9.664, 17.138], [4.545, 6.691, 21.535], [3.255, 0.293, 19.795], [7.309, 3.534, 17.679], [4.543, 2.693, 23.112], [9.796, 6.655, 23.497], [1.047, 9.416, 21.726], [2.796, 3.842, 23.549], [9.112, 2.191, 15.765], [6.294, 1.4, 23.482], [4.022, 10.476, 14.576], [2.797, 0.031, 22.006], [1.039, 1.446, 21.527], [6.299, 0.032, 22.01], [4.542, 1.441, 21.526], [2.904, 5.504, 19.835], [9.798, 0.035, 22.012], [9.798, 9.099, 23.544], [5.981, 2.643, 19.702], [4.548, 9.414, 21.721], [8.047, 1.444, 21.53], [4.548, 7.947, 23.116], [0.018, 2.556, 17.228], [7.893, 1.864, 19.504], [1.044, 2.693, 23.117], [1.755, 8.106, 16.033], [6.291, 3.842, 23.539], [1.098, 6.685, 19.314], [9.486, 9.779, 18.279], [8.083, 5.07, 18.745], [8.049, 7.948, 23.117], [1.051, 9.578, 14.915], [6.295, 5.282, 22.016], [2.795, 5.283, 22.022], [4.449, 6.684, 19.528], [6.278, 5.712, 19.581], [1.047, 7.95, 23.122], [9.795, 1.403, 23.487], [5.521, 1.683, 13.049], [10.434, 0.401, 16.967], [6.43, 0.585, 15.874], [9.797, 5.285, 22.023], [8.05, 6.694, 21.534], [8.007, 7.988, 15.577], [0.173, 8.33, 18.738], [6.225, 0.08, 19.833], [8.047, 4.168, 21.729], [8.051, 9.416, 21.724], [1.975, 6.768, 17.522], [2.797, 6.654, 23.493], [7.893, 8.7, 17.54], [2.793, 1.4, 23.477], [1.046, 4.169, 21.734], [6.3, 6.652, 23.487], [6.28, 9.962, 17.455], [6.671, 3.76, 14.438], [4.542, 4.165, 21.724], [8.045, 2.696, 23.116], [9.794, 3.844, 23.549], [10.158, 0.389, 14.863], [7.263, 6.664, 14.345], [1.043, 6.696, 21.539], [0.904, 1.818, 14.054], [4.688, 0.895, 17.865], [4.658, 8.776, 14.516], [5.954, 8.6, 15.739], [4.878, 8.499, 18.463], [3.365, 7.727, 14.999], [4.872, 2.582, 15.648], [0.264, 4.516, 16.933], [3.296, 9.349, 18.741], [9.808, 5.612, 16.044], [3.785, 3.545, 13.56], [2.759, 8.059, 19.788], [4.874, 1.28, 19.678], [9.435, 3.021, 18.92], [9.824, 5.612, 19.702], [7.702, 5.074, 13.849], [3.292, 4.832, 12.598], [4.479, 6.106, 12.691], [9.258, 4.785, 14.626], [5.128, 3.05, 14.104], [1.703, 5.487, 12.97], [4.312, 0.707, 13.168]]}, "structure_after_r2SCAN": {"cell_angstrom": [10.5, 10.5, 29.0], "elements": "Si O O Si O O Si O O O O O O O O O O O Si Si O Si O O O O Si Si O O Si O O Si Si O Si O Si Si O O O O Si Si O O O O O O O Si Si O O O Si Si Si O O Si O O O Si O O O Si O O O O Hf O O O O Hf O O O O Hf O O O O O O Hf O Hf O O Hf O O O O Hf Hf Hf Hf Hf O Hf Hf Hf Hf O Hf Hf Hf O Hf O O O O Hf O Hf O O O O O O O O O O Hf O O Hf O Hf O O O O Ge O O O O O Ge Ge O O Ge O O Ge Ge O O Be O Be", "tags": "0010011010001101100100001001101110110010011110000110110111001001011101011112112111121122221212222122122211212111212211221112211122121222112221121111111111111111111111", "positions_angstrom": [[9.808, 4.388, 6.247], [6.827, 3.411, 8.04], [10.016, 6.686, 12.332], [0.954, 9.727, 6.694], [6.502, 7.398, 5.698], [4.84, 7.142, 10.256], [2.902, 4.42, 9.328], [2.878, 5.903, 8.602], [8.51, 7.385, 10.058], [0.759, 0.532, 5.708], [5.803, 4.938, 6.25], [9.678, 7.114, 7.702], [5.166, 8.588, 12.728], [3.599, 0.501, 11.897], [9.866, 4.404, 7.861], [2.927, 8.369, 9.158], [9.744, 1.082, 12.434], [4.779, 7.23, 7.535], [6.358, 0.833, 6.682], [8.866, 0.116, 11.393], [8.28, 4.0, 5.852], [10.03, 7.358, 6.139], [0.396, 3.266, 5.754], [7.738, 0.859, 7.581], [6.477, 4.417, 10.276], [0.888, 8.255, 6.013], [6.811, 3.658, 6.444], [9.714, 7.725, 11.112], [1.511, 10.082, 10.657], [4.859, 0.7, 7.398], [10.48, 4.198, 9.319], [2.804, 7.956, 11.692], [7.631, 2.725, 11.92], [3.263, 0.778, 7.832], [5.79, 3.327, 9.296], [3.115, 4.518, 10.906], [3.914, 7.117, 8.878], [10.159, 9.804, 7.716], [6.468, 1.637, 11.678], [6.037, 6.415, 6.893], [4.265, 3.652, 8.859], [10.389, 3.773, 12.426], [5.83, 1.947, 10.199], [1.501, 3.649, 9.005], [4.364, 7.481, 11.8], [0.844, 1.93, 6.559], [7.196, 6.24, 8.052], [6.655, 10.052, 5.701], [10.175, 5.834, 5.572], [1.508, 2.052, 11.342], [0.393, 5.32, 10.433], [2.39, 1.992, 7.122], [0.548, 7.845, 10.225], [2.494, 0.849, 10.843], [7.415, 8.677, 6.095], [9.324, 9.131, 11.788], [9.123, 3.616, 10.053], [3.174, 1.087, 9.401], [9.21, 0.554, 8.228], [8.287, 7.394, 8.47], [0.457, 2.262, 12.548], [6.299, 2.237, 5.837], [8.869, 8.301, 5.451], [1.961, 8.558, 10.434], [10.222, 1.77, 7.758], [8.009, 5.23, 12.063], [7.273, 0.228, 11.678], [7.874, 4.029, 11.005], [7.6, 8.695, 7.738], [9.117, 0.481, 9.839], [2.43, 9.941, 7.362], [0.367, 5.304, 12.069], [7.832, 0.891, 17.714], [8.395, 6.164, 16.933], [2.004, 2.286, 16.88], [6.313, 9.203, 23.363], [3.514, 1.351, 16.105], [8.695, 9.633, 14.626], [2.814, 9.206, 23.365], [10.242, 7.356, 15.543], [9.464, 0.444, 19.72], [7.104, 2.484, 15.952], [2.676, 9.74, 16.982], [4.559, 6.8, 21.36], [3.261, 0.378, 19.631], [7.35, 3.639, 17.563], [4.557, 2.802, 22.937], [9.811, 6.764, 23.322], [1.061, 9.525, 21.551], [2.811, 3.951, 23.374], [9.138, 2.275, 15.65], [6.308, 1.51, 23.307], [4.053, 10.516, 14.496], [2.811, 0.14, 21.831], [1.053, 1.555, 21.352], [6.313, 0.141, 21.834], [4.557, 1.55, 21.351], [2.908, 5.597, 19.678], [9.812, 0.144, 21.837], [9.813, 9.208, 23.369], [5.97, 2.718, 19.488], [4.562, 9.523, 21.546], [8.061, 1.554, 21.355], [4.563, 8.056, 22.941], [0.052, 2.656, 17.116], [7.904, 1.975, 19.338], [1.058, 2.802, 22.942], [1.784, 8.169, 15.857], [6.306, 3.951, 23.364], [1.107, 6.78, 19.157], [9.505, 9.88, 18.128], [8.101, 5.169, 18.624], [8.064, 8.057, 22.942], [1.066, 9.656, 14.78], [6.309, 5.391, 21.84], [2.81, 5.392, 21.847], [4.451, 6.761, 19.346], [6.288, 5.805, 19.438], [1.062, 8.059, 22.946], [9.809, 1.512, 23.312], [5.537, 1.745, 13.009], [10.466, 0.5, 16.839], [6.479, 0.635, 15.717], [9.811, 5.394, 21.848], [8.064, 6.803, 21.359], [8.033, 8.049, 15.458], [0.178, 8.432, 18.613], [6.24, 0.17, 19.67], [8.062, 4.277, 21.554], [8.065, 9.525, 21.549], [1.997, 6.877, 17.374], [2.811, 6.764, 23.318], [7.924, 8.791, 17.401], [2.807, 1.509, 23.302], [1.06, 4.278, 21.559], [6.314, 6.761, 23.312], [6.302, 10.032, 17.305], [6.672, 3.828, 14.358], [4.556, 4.274, 21.549], [8.059, 2.805, 22.941], [9.808, 3.954, 23.374], [10.167, 0.46, 14.753], [7.254, 6.723, 14.245], [1.057, 6.805, 21.364], [0.971, 1.888, 14.018], [4.692, 0.935, 17.701], [4.695, 8.826, 14.413], [5.981, 8.652, 15.63], [4.885, 8.59, 18.309], [3.409, 7.762, 14.871], [4.902, 2.631, 15.591], [0.301, 4.613, 16.808], [3.303, 9.432, 18.581], [9.828, 5.694, 15.921], [3.782, 3.578, 13.541], [2.769, 8.147, 19.634], [4.876, 1.354, 19.504], [9.457, 3.139, 18.792], [9.85, 5.708, 19.558], [7.695, 5.137, 13.763], [3.293, 4.875, 12.59], [4.498, 6.129, 12.676], [9.249, 4.841, 14.536], [5.146, 3.105, 14.062], [1.703, 5.522, 12.961], [4.342, 0.761, 13.12]]}, "run_times": ["melt and quench of 2 cells with the learned potential PET-MAD, 64 runs (166 atoms): 2,776 to 7,722 s each on 4 vCPUs (AMD EPYC, Intel Xeon).", "r²SCAN relaxation, 128 runs (166 atoms): 108 to 814 s each on 16 vCPUs (AMD EPYC, Intel Xeon).", "HSE06 single point, 4 runs (166 atoms): 473 to 689 s each on 16 vCPUs (AMD EPYC)."]}